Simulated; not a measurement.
{"formula": "Pa2MgIr2", "space_group": "P4/mbm", "property": "plasma frequency and Fermi velocity", "method": {"name": "r²SCAN", "program": "The DFT code and BoltzTraP2 26.3.1", "known_error": "In our tests on 28 metals, its plasma frequencies missed the measured ones by 13% in the median and were mostly too high, most of all in the magnets Fe and FeSn, at 1.7 and 2.6 times the measured."}, "notes": ["BoltzTraP2 interpolated the bands from 1620 irreducible k-points. The sums over the Fermi surface are at 300 K, without spin–orbit coupling. The plasma frequency is Drude's, unscreened. All electrons are taken to have one mean free path λ, which isn't calculated. Correlations that make electrons heavier are left out.", "In reality an actinide's 5f bands are much changed by spin–orbit coupling and by correlation, which are left out, so these figures are only a rough guide wherever those bands reach the Fermi level.", "The remaining notes are on the crystal's structure and ground state.", "Few compounds of Pa have been made, so a missing competing phase is likelier than usual.", "DFT can miss strong correlation in the 5f bands of protactinium, so the real states at the Fermi level may be quite different."], "values": {"plasma_frequency_eV": 2.52, "rms_fermi_velocity_1e5_m_per_s": 2.22, "resistivity_times_mean_free_path_1e-16_ohm_m2": 20.5, "lowest_plasma_frequency_eV": 2.39, "highest_plasma_frequency_eV": 2.77, "resistivity_times_mean_free_path_along_best_axis_1e-16_ohm_m2": 14.7, "resistivity_times_mean_free_path_along_worst_axis_1e-16_ohm_m2": 25.6}, "structure": {"cell": {"a": 7.63, "c": 3.62}, "sites": [["Pa", "4g", 0.1684, 0.6684, 0], ["Mg", "2b", 0, 0, 0.5], ["Ir", "4h", 0.362, 0.862, 0.5]], "relaxed_in": "r²SCAN", "starting_structure": "a calculated one from the Open Quantum Materials Database"}, "ground_state": {"method": "r²SCAN", "program": "dft", "energy_above_hull_meV_per_atom": 3, "magnetic_order": "none"}, "notes_on_the_results": {"notes": ["The plasma frequency is 2.39 eV in the ab plane and 2.77 along c, with a root mean square of 2.52. On their own k-mesh, these sums have 1.04 states per eV and atom at the Fermi level.", "The resistivity times λ is 25.6 × 10⁻¹⁶ Ω m² in the ab plane and 14.7 along c, with a harmonic mean of 20.5."]}, "run_times": {"this_property": ["r²SCAN single point with band energies (10 atoms, 275 k-points, bands at 48 k-points): 27 s on 4 vCPUs (Intel Xeon).", "r²SCAN single point with band energies, 9 runs (10 atoms, 275 k-points): from 13 s (bands at 110 k-points) to 45 s (bands at 810 k-points) on 16 vCPUs (Intel Xeon), summing to 4.3 min.", "BoltzTraP2, band interpolation and Boltzmann transport, 5 runs (10 atoms): from 2 s (9 bands, 48 irreducible k-points) to 17 s (9 bands, 1,620 irreducible k-points) on 4 vCPUs (AMD EPYC), summing to 29 s.", "Together these used 72 vCPU-minutes."]}}